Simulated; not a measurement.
{"formula": "V4Fe", "space_group": "C2/m", "property": "magnetic ordering temperature, exchange couplings and magnons", "method": {"name": "r²SCAN linear response, with a classical Monte Carlo", "program": "The DFT code and UppASD 6.0.2"}, "notes": ["The spins are turned slightly, with all the electrons free to relax, and the energy is mapped on E = −Σ J e·e over pairs of unit vectors, so a positive J favours parallel spins.", "The model leaves out anisotropy, which can hold a collinear order against a small gain.", "The Curie–Weiss temperature is much rougher than an ordering temperature, and can have the wrong sign where couplings compete.", "A coupling's neighbours are the number of such pairs that an atom of its first site has, on average.", "An element's sites are numbered as they come in the structure.", "The remaining notes are on the crystal's structure and ground state.", "r²SCAN puts the magnetic metals Cr, Fe and Co too low in energy beside many of their compounds, so one that has been made can seem unstable, most of all where that element is among its competing phases.", "r²SCAN can give a metal moments that are too large, or that the real one lacks, and can choose the wrong order."], "caution": "The crystal's structure or ground state is in some doubt; see the notes after the results.", "values": {"curie_temperature_K": null, "mean_field_temperature_K": null, "curie_weiss_temperature_K": -337, "model_keeps_the_order": false, "magnon_bandwidth_meV": null, "mean_spins_with_what_they_induce_μB": {"V2": 0.47, "Fe": 1.56}, "chief_couplings": [{"pair": "V2–V2", "distance_Å": 2.48, "neighbours": 1, "spins": "parallel", "J_meV": -6.5}, {"pair": "V2–V2", "distance_Å": 2.59, "neighbours": 2, "spins": "parallel", "J_meV": -3.9}, {"pair": "V2–V2", "distance_Å": 2.9, "neighbours": 1, "spins": "parallel", "J_meV": -0.8}, {"pair": "V2–V2", "distance_Å": 4.16, "neighbours": 3, "spins": "parallel", "J_meV": 2.9}, {"pair": "V2–Fe", "distance_Å": 2.52, "neighbours": 2, "spins": "opposed", "J_meV": -31.7}, {"pair": "V2–Fe", "distance_Å": 2.93, "neighbours": 2, "spins": "opposed", "J_meV": 2.2}, {"pair": "V2–Fe", "distance_Å": 4.18, "neighbours": 2, "spins": "opposed", "J_meV": -2.3}, {"pair": "V2–Fe", "distance_Å": 4.92, "neighbours": 2, "spins": "opposed", "J_meV": -4.1}, {"pair": "Fe–Fe", "distance_Å": 2.59, "neighbours": 2, "spins": "parallel", "J_meV": -15.2}, {"pair": "Fe–Fe", "distance_Å": 5.17, "neighbours": 2, "spins": "parallel", "J_meV": 10.6}]}, "structure": {"cell": {"a": 12.001, "b": 4.126, "c": 2.586, "beta": 98.04}, "sites": [["V", "4i", 0.2005, 0, 0.8061], ["V", "4i", 0.4022, 0, 0.6023], ["Fe", "2a", 0, 0, 0]], "relaxed_in": "r²SCAN", "starting_structure": "a calculated one from the Alexandria database"}, "ground_state": {"method": "r²SCAN", "program": "dft", "energy_above_hull_meV_per_atom": 41, "magnetic_order": "ferrimagnetic", "kind_of_order_is_decided_in_this_method": false}, "notes_on_the_results": {"notes": ["In this calculation it is a metal. The moment on V1 (0.25 μB) counts as induced, and not as a spin. Induced moments are by Hirshfeld's partitioning. The spins of Fe are given the atoms' own moments, by Hirshfeld's partitioning, since the DFT code's figure for the moment that turns with each is much smaller, or of the other sign. The magnons depend on that choice, and are rough.", "All of one atom's couplings add up to: V2 +64.8, Fe +111 meV. In such a sum each counts as positive where it favours this order. The model fades them out between 12 and 24 Å, and each sum is of the faded ones, though the chief couplings are given whole. In the model, parallel spins lie 89 meV per spin above this order, with the structure held.", "Cooled in UppASD, the model ends in another collinear order, 22 meV per spin below this order. That gain is 35.2% of the cooled state's energy. In that state the Fe–Fe pairs at 2.59 Å that are parallel in this order have a mean cosine of −1.00, and the V2–Fe pairs at 4.18 Å that are opposed in this order have a mean cosine of +1.00.", "In a classical Monte Carlo (UppASD) the cooled state orders at 349 K, against 510 K in mean field. Since that state isn't the collinear order that was calculated, neither of its temperatures is given as a value. Couplings from small turns may not hold so far from the calculated order, so they suggest only that turning some spins would lower it. Pairs with the small moments of V2 carry 80% of the couplings. Such moments change their size as they turn, which the model leaves out, so the temperatures are rough. In a ferrimagnet the Curie–Weiss temperature describes only the susceptibility far above the transition, and says little about the transition itself.", "The response is on a k-mesh of 1,520 points, with a smearing of 0.1 eV.", "A metal's distant couplings converge slowly. In our test on 142 metals of up to 16 atoms, by the force theorem, a k-mesh 1.5 times as fine, with the couplings faded out by 36 Å, changed the mean-field temperature by a median 1%. It changed those stiffnesses and magnon speeds that we would give as values by a median 3%, and one in ten by over 14%, and it reversed the order's stability against small turns in 9 of the metals.", "The remaining notes are on the crystal's structure and ground state.", "The magnetic order is undecided, since the lowest states are too close to rank with confidence."]}, "run_times": {"this_property": ["r²SCAN single point (5 atoms, 256 k-points, spin-polarised, light settings): 10 s on 4 vCPUs (AMD EPYC).", "r²SCAN single point with exchange couplings (5 atoms, 1,520 k-points, spin-polarised): 13 min on 8 vCPUs (Intel Xeon).", "UppASD, classical Heisenberg Monte Carlo temperature scan with the model's ground state (3 spins and 4,119 couplings per cell, supercells of some thousands of spins): 11 min on 4 vCPUs (AMD EPYC).", "Together these used 2.4 vCPU-hours."]}}